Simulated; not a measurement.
{"formula": "GaN", "space_group": "P6_3mc", "property": "point defect", "of": {"defect": "interstitial Ag"}, "method": {"name": "HSE06 supercell at one k-point, with the atoms relaxed from where r²SCAN left them after a search in PBEsol, and corrected for its size, with r²SCAN's changes of energy in a larger supercell of 140 atoms", "program": "VASP 6.6.1, with our DFT code for the band gap and the permittivities, and pydefect 0.10.1 for the correction", "known_error": "Twelve levels of V to Ni in five semiconductors, none an oxide or halide, lay 0.2 eV too near the valence band on average and up to 0.75; those tests had no larger supercell, no relaxation in the hybrid and no 4d or 5d guest. This method failed a later check on impurities of many sorts, though it would have passed without the cases in Ge. It missed 11 of 52 measured levels, and we allowed at most a fifth. With each missed one put at a band edge, it was off by 17% of the gap on average, and a guess of mid-gap by 24%. That leaves out 54 more, which it hadn't settled or hadn't been run for. Of the 33 in hosts other than Ge it missed 2, and was off by 9%, against that guess's 24%."}, "notes": ["Charges from +3 to −1 were calculated, in a supercell of 72 atoms whose images lie 9.5 Å apart. There, at one mean-value k-point, away from Γ, VASP relaxed 16 defect structures with PBEsol, and then, with r²SCAN, the best at each charge that the defect held. A relaxation stops, often at its first step in the second functional, once it is predicted to gain under 4 meV more in the first or 8 meV in the second, and that gain is counted. One that runs out of steps may have up to 50 meV left. The size correction (after Kumagai and Oba) uses a static permittivity of 9.6 to 10.6 by axis.", "Where Ag has a partly filled d or f shell, its levels are less sure, since its starting structures and spins come from semilocal functionals, and a hybrid too can misplace such a shell.", "Each charge's spin was chosen at a k-point that splits degenerate levels, and in PBEsol unless another came close there, so a higher one may be the true one. Only its likeliest places were calculated, so a lower one may have been missed. Only the nearest neighbours are listed, so longer bonds may be left out.", "The remaining notes are on the crystal's structure and ground state.", "The gap in r²SCAN is typically 20 to 30% too narrow, by our tests."], "caution": "Some of these results are doubtful; see the notes after them.", "values": {"host_band_gap_eV": 3.2, "stable_charges": [1, 0], "further_charges_may_be_stable": true, "transition_levels": [{"charges": "+1/0", "above_valence_band_eV": 3.17, "below_conduction_band_eV": 0.03, "kind": "shallow donor"}]}, "structure": {"cell": {"a": 3.183, "c": 5.183}, "sites": [["Ga", "2b", "1/3", "2/3", 0], ["N", "2b", "1/3", "2/3", 0.3768]], "relaxed_in": "r²SCAN", "starting_structure": "a calculated one from the Materials Project"}, "ground_state": {"method": "r²SCAN", "program": "our DFT code", "energy_above_hull_meV_per_atom": 0, "magnetic_order": "none"}, "notes_on_the_results": {"notes": ["VASP then relaxed the perfect cell and four of the defect's structures in HSE06, on the same lattice. The perfect cell's atoms hardly moved. The valence-band top is the perfect cell's highest level, moved by r²SCAN's step from its k-point to the true top, and the gap of 3.2 eV is HSE06's by our DFT code.", "A charge of +2 isn't counted, since in r²SCAN the last carrier at +2 lies on the host, and is repelled by the defect.", "With r²SCAN, VASP also relaxed the states that are stable or nearly so in a larger supercell, of 140 atoms whose images lie 12.2 Å apart, and corrected them likewise. That changed their energies by −0.03 eV at +2 and +0.13 eV at +1. HSE06 wasn't run in that cell, and its energies at those charges are given the same changes. A still larger cell might move a level by up to as much again, either way.", "As the Fermi level rises through the gap, the defect's charge seems to go from +2 to +1, then 0. (+2/+1) isn't settled, and came out 0.31 eV above the valence-band top and 2.89 eV below the conduction-band bottom. (+1/0) is shallow: no deeper state of its electron was found, and a hydrogen-like model with a calculated band mass of 0.19 free-electron masses binds it by roughly 0.027 eV. No negative state was found to be stable in the gap.", "Counting from the valence-band top, the study from r²SCAN's energies, in the same gap, has (+2/+1) at 0.43 eV; (+1/0) shallow, about 0.027 eV from the conduction-band bottom by a hydrogen-like model. Not all of that study's levels are settled.", "At a charge of +1, it has 3 N at 2.06 to 2.37 Å and 1 Ga at 2.30 Å, and one Ga atom has moved 1.1 Å away from it. At a charge of +2, with one unpaired electron and 52% of the atoms' spin on one N, it has 5 N at 2.06 to 2.46 Å and 1 Ga at 2.34 Å, and one Ga atom has moved 1.0 Å away from it.", "The defect's own relaxation in HSE06 gained 0.05 eV at +3, 0.01 eV at +2, 0.01 eV at +1 and 0.04 eV at 0.", "The following capture's numbers are only for information, and aren't settled, since one of its two states isn't counted as stable. At a charge of +2 the defect can capture an electron from the conduction-band bottom, which frees 2.89 eV. The atoms then move, by 2.9 amu^½ Å in mass-weighted distance, and give 0.54 eV to phonons, so the emission peaks at 2.35 eV. Of that relaxation, 0.16 eV is the correction for the cell's size, mostly for the ions' polarisation beyond it. The motion and its forces are only those within the cell. By the forces that set off that motion, the phonons' mean energy is 54 meV, and so the Huang–Rhys factor is 9.9. That makes the band 0.40 eV wide at half its height in the cold, and 0.46 eV at 300 K. The two states' parabolas cross 2.5 eV up, which is the classical barrier to capture without light. Any error in HSE06's gap passes into these energies.", "A shallow level's depth isn't the hybrid's own, since the model takes its mass and permittivity from the study in r²SCAN. HSE06 often makes so wide a gap too narrow, by a few tenths of an eV or, in the widest, by over 2 eV, so levels may lie further from one edge or both than is given, and one just inside the true gap may be missed.", "The functionals r²SCAN, HSE06 and DD-RSH-CAM agree that this defect can turn positive (a donor level), and that it is stable at a charge of +1 and 0. A level counts here however deep it is, and needn't dope the crystal. Further charges may be stable in each. The one level that can be compared is (+1/0): r²SCAN, HSE06 and DD-RSH-CAM make it shallow by the same hydrogen-like model, and differ by under 1% of the gap. These results aren't independent: each hybrid starts from r²SCAN's structures and spins and tries no other charge, and r²SCAN takes HSE06's band edges.", "Across a series of dopants between the atoms in this crystal, r²SCAN, HSE06 and DD-RSH-CAM mostly agree on the trend of the levels that all three give as values. Among 7 dopants, 11 pairs of those levels have the same charges and lie at least 5% of the gap apart in some functional, and all three put 10 of these pairs in the same order. That leaves out any level that one of them doesn't settle, on which they may agree less. On whether a dopant can turn positive, negative, both or neither anywhere in the gap, they agree for 10 of the 10 whose stable charges all three give."]}, "run_times": {"this_property": ["Our DFT code, r²SCAN single point (4 atoms, 245 k-points): 5 s on 4 vCPUs (AMD EPYC).", "Our DFT code, HSE06 single point (4 atoms, 245 k-points): 9 s on 16 vCPUs (AMD EPYC).", "Our DFT code, r²SCAN single point with band energies (4 atoms, 486 k-points, bands at 4 k-points): 3 s on 4 vCPUs (AMD EPYC).", "Our DFT code, r²SCAN DFPT Γ-point phonons, permittivity and Born charges with their ground state (4 atoms, 486 k-points, further k-points of its own for the field's response): 17 s on 4 vCPUs (AMD EPYC).", "pydefect, finite-size charge corrections, 24 runs: 2 to 4 s each on 4 vCPUs, summing to 61 s.", "Its runs, timed or not, include those on the perfect crystal, and the semilocal search for the defect's structures."]}}